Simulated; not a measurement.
{"property": "binding of a point defect to a dislocation", "host": "Si", "host_structure": "diamond-cubic", "dislocation": "Frank partial of interstitial type", "burgers_vector": "1/3⟨111⟩, 3.14 Å long", "line": "⟨110⟩", "fault_plane": "{111}", "form": "5/7 ring, with every atom fourfold (rings as seen along the line)", "defect": "Zr in place of Si", "series": ["Substitutes for Si, and its vacancy, at the Frank partial of interstitial type in Si, by defect", "Zr in place of Si at the dislocations of Si, by dislocation", "Substitutional Zr at the Frank partial of interstitial type in diamond-cubic elements, by host"], "definition": "The defect's energy in the perfect crystal less that at its best place found at the core, each over the same cell without it, so that a positive value means attraction. The defect is defined by the atoms added and removed, and may take any shape. The main value has the Fermi level at the middle of each method's own gap, and on each side the charge that HSE06 makes stable there, among those found. The cores' own bands keep their filling.", "cell": "A periodic cell of 624 atoms, 15.4 Å long along the line, has two straight dislocations of opposite sign, joined by a ribbon of extrinsic stacking fault. Each lies 19 Å from the nearest other, and the cell was strained to cancel its mean stress, except along the line. One dislocation takes the defect.", "method": "Plane-wave PAW DFT in our DFT code, at 0 K, with no vibrations or spin–orbit coupling. Every run has a cutoff of 330 eV (the middle of its fade, and below the program's default for many elements) and Gaussian smearing of 0.01 eV. r²SCAN relaxed the structures, at its own lattice. The values in HSE06 and a dielectric-dependent r²SCAN hybrid (8.5% exact exchange, which is 1/ε∞ in r²SCAN) are single points on those. Each supercell's energy follows our DFT code's search for lower electronic states, magnetic ones included. The reference is a perfect supercell of 576 atoms with the same length along the line. Forces are under 0.02 eV/Å, at the k-point (¼, ¼, ¼). Charged cells have Kumagai and Oba's correction, with r²SCAN's static permittivity (a mean of 11.7), and the two cells are aligned by the potential at the atoms farthest from the cores. A charge counts only where our own test finds its carriers bound to the defect, and not spread through the cell or along a core. A carrier that only a hybrid's own relaxation would trap is missed.", "search": "At the core the learned potential PET-MAD made 66 relaxations, from unlike sites and from random leaps. At each charge of the main search another learned potential relaxed 46 starts. DFT relaxed 15 structures: the lowest of those and some sites picked for their strain or bonding, and at other charges its own lowest and some with a bond opened. The perfect crystal was searched likewise, with 6 in DFT.", "known_errors": "This kind of calculation missed its small check against measurements. In Si, r²SCAN binds neutral O 44% and neutral B 90% more strongly than measured, and neutral Au 53% more weakly, though measurements average over sites. A weaker check of sites, mostly against images of nitride alloys, passed with 9 of 10: in eight cases in GaN, AlN and diamond (four from one experiment) r²SCAN puts the solute on the observed side of the core, as its size alone would, and in GaN it picks the dislocation that gathers more Al, but not the one that gathers more Mg. Binding energies in other hosts, and the charge levels, are unchecked. In 15 repeats, a cell with 1.8 times the atoms changed r²SCAN's binding by 0.025 eV (3%) on average, and by up to 0.08 eV (20%) for a charged dopant in GaAs. In 5, a longer line changed it by 0.016 eV (1%) on average. In 29 random cases, two searches from different seeds, one twice as wide and neither with exchanges of atoms, gave main values within 0.05 eV in 25. For a vacancy and an interstitial in SiC they differed by 0.6 and 0.7 eV (19 and 66%). In 6 cases the energy at some charge differed by over 0.1 eV, so the other charges and the levels are less sure. On 67 bindings in 14 semiconductors, r²SCAN in VASP differed by 0.024 eV (2%) on average, and at most by 0.18 eV (43%), for Cu in InP. That leaves out five in which VASP ended in another spin state, and those in which it gave no value. In 58 tests of r²SCAN, PBEsol and RPBE on small cells, these settings gave forces within 0.5% of those at 600 eV with the default cores.", "charge": {"at_the_core": 0, "in_the_perfect_crystal": 0}, "binding_energy_eV": {"r²SCAN": 2.22, "HSE06": 2.25, "dielectric-dependent r²SCAN hybrid": 2.27}, "agreement": "All find attraction. They span 0.05 eV, or 2% of their mean size.", "by_charge": {"+2": {"r²SCAN at the core": "10 Si at 2.58–3.22 Å, 0.0 μB, but not stable while the clean core is neutral, so the core itself may hold these carriers", "r²SCAN in the perfect crystal": "8 Si at 2.58–3.22 Å, 0.0 μB, and metastable, as freeing carriers to a band gains 0.40 eV"}, "+1": {"r²SCAN at the core": "7 Si at 2.61–3.22 Å, 1.0 μB", "r²SCAN in the perfect crystal": "leaves holes in a band"}, "0": {"r²SCAN at the core": "6 Si at 2.57–2.89 Å, 0.0 μB", "r²SCAN in the perfect crystal": "7 Si at 2.54–3.16 Å, 0.0 μB", "binding_eV": {"r²SCAN": 2.22, "HSE06": 2.25}}, "−2": {"r²SCAN at the core": "leaves electrons in a band", "r²SCAN in the perfect crystal": "leaves electrons in a band"}}, "charge_levels": {"about": "Transitions between the charges that count, in eV above the perfect crystal's valence edge, so with no shallow, hydrogen-like ones. HSE06 has only the charges that r²SCAN makes stable in or near its gap, at the core or in the crystal. The core's are given only within the window in which the clean core stays neutral, as judged by the clean array's bands and by opening a bond to trap two carriers.", "r²SCAN": {"crystal's_gap": 0.77, "in_the_perfect_crystal": "none found", "window": [0.16, 0.42], "at_the_core": "none found", "binding_eV_with_the_Fermi_level_at_the_window's_ends": [2.22, 2.22]}, "HSE06": {"crystal's_gap": 1.15, "in_the_perfect_crystal": "none found", "window": [0.19, 0.8], "at_the_core": {"+1/0": 0.25}, "binding_eV_with_the_Fermi_level_at_the_window's_ends": [2.32, 2.25]}}, "by_place": {"about": "r²SCAN's binding at each unlike place that it relaxed, with the charge 0 there and in the perfect crystal.", "columns": ["x from the core's middle (Å)", "y", "the clean site's volume (% over the crystal's)", "nearest atoms", "binding (eV)"], "rows": [[-1.4, -1.1, 5.0, "6 Si at 2.57–2.89 Å", 2.22], [-2.7, 0.0, 4.7, "5 Si at 2.57–2.84 Å", 2.11], [-0.4, 1.2, -3.9, "8 Si at 2.56–2.99 Å", 1.8], [-0.3, -0.7, -2.9, "6 Si at 2.57–2.82 Å", 1.79], [-2.4, 2.0, 10.2, "4 Si at 2.60–2.85 Å", 1.31], [2.4, 1.5, -11.9, "8 Si at 2.56–3.16 Å", 1.12], [8.2, 11.0, 0.0, "7 Si at 2.55–3.18 Å", 0.27, "between the dislocations"]]}, "structures_in_r²SCAN": {"about": "Of the main states. Atoms are given in Å from the guest, with z along the line, and at the core y normal to {111}. The crystal's nearest neighbours are 2.36 Å apart. A Löwdin charge depends on its basis, and suits only a comparison of the two places.", "clean_core": {"period_ang": 3.85, "in_7.70_ang_of_line": {"rings_of_3_4_5_or_7_atoms": {"5": 4, "7": 6}, "atoms_without_their_four_usual_neighbours": {}}, "shortest_and_longest_bonds_ang": {"Si–Si": [2.26, 2.54]}, "least_and_greatest_bond_angle_deg": [86, 133]}, "at_the_core": {"ang_from_the_core's_middle": 1.8, "side": "away from the extra half-plane (stretched)", "clean_site's_Voronoi_volume_percent_over_the_crystal's": 5.0, "clean_site's_neighbours": {"Si": 4}, "electron's_potential_energy_at_the_clean_site_over_the_far_atoms'_eV": -0.25, "nearest_atoms": "6 Si at 2.57–2.89 Å", "ang_off_its_site": 0.71, "host_atoms_that_moved_over_0.3_bonds": 0, "Lowdin_charge_e": 0.65, "moment_added_to_the_cell_muB": 0.0, "atoms": ["Zr 0.00 0.00 0.00", "Si 1.62 0.85 1.80", "Si -1.75 1.18 -1.60", "Si -0.26 -2.70 0.16", "Si -1.26 1.00 2.20", "Si 1.57 0.66 -2.29", "Si 2.09 1.99 -0.24", "Si -0.52 -0.07 -3.25", "Si 3.24 -0.93 1.78", "Si 3.26 -0.99 -2.08", "Si -2.60 -3.15 0.17", "Si 0.69 -3.66 -1.78", "Si -3.60 0.22 2.16", "Si 0.68 -3.58 2.14", "Si -3.87 0.20 -1.70"]}, "in_the_perfect_crystal": {"nearest_atoms": "7 Si at 2.54–3.16 Å", "ang_off_its_site": 0.89, "host_atoms_that_moved_over_0.3_bonds": 0, "Lowdin_charge_e": 0.62, "moment_added_to_the_cell_muB": 0.0, "relaxation_volume_from_the_cell's_pressure_ang3": 6.6, "atoms": ["Zr 0.00 0.00 0.00", "Si 1.29 0.17 -2.19", "Si 1.29 0.17 2.19", "Si -2.54 0.18 0.00", "Si 0.00 2.86 0.00", "Si -2.26 -2.20 0.00", "Si 1.14 -2.21 1.96", "Si 1.14 -2.21 -1.96", "Si -1.11 -2.99 -1.92", "Si -1.11 -2.99 1.92", "Si 2.23 -2.99 0.00", "Si -0.01 0.91 -3.95", "Si -0.01 0.91 3.95", "Si -3.44 0.91 -2.00", "Si -3.44 0.91 2.00", "Si 3.47 0.91 1.97", "Si 3.47 0.91 -1.97"]}}, "run_times": ["r²SCAN relaxation of the host alone in the dipole's cell, with a search for lower electronic states, in our DFT code (624 atoms): 403 s on 32 vCPUs (AMD EPYC).", "a search of a defect's sites and shapes, with the learned potential PET-MAD, 2 runs (576 to 624 atoms): 240 to 369 s each on 16 vCPUs (AMD EPYC, Intel Xeon).", "r²SCAN relaxation of the defect in the dipole's cell, with a search for lower electronic states, in our DFT code, 15 runs (624 atoms): 53 to 165 s each on one H100.", "relaxations with a learned potential, and not DFT, 8 runs (576 to 624 atoms): 4 to 15 s each on one shared H100.", "r²SCAN relaxation of the host after the guest has left, in the dipole's cell, with a search for lower electronic states, in our DFT code (624 atoms): 35 s on one H100.", "HSE06 single point of the defect in the dipole's cell, with a search for lower electronic states, in our DFT code, 3 runs (624 atoms): 66 to 71 s each on one H100.", "HSE06 single point of the host alone in the dipole's cell, with a search for lower electronic states, in our DFT code (624 atoms): 51 s on one H200.", "r²SCAN relaxation of carriers that the clean core traps, in the dipole's cell, with a search for lower electronic states, in our DFT code, 2 runs (624 atoms): 420 to 443 s each on 32 vCPUs (AMD EPYC).", "dielectric-dependent r²SCAN hybrid single point of the defect in the dipole's cell, with a search for lower electronic states, in our DFT code (624 atoms): 90 s on one H100.", "dielectric-dependent r²SCAN hybrid single point of the host alone in the dipole's cell, with a search for lower electronic states, in our DFT code (624 atoms): 70 s on one H100.", "r²SCAN relaxation of the host alone in the perfect supercell, with a search for lower electronic states, in our DFT code (576 atoms): 321 s on 32 vCPUs (AMD EPYC).", "r²SCAN relaxation of the defect in the perfect supercell, with a search for lower electronic states, in our DFT code, 6 runs (576 atoms): 43 to 61 s each on one H100.", "HSE06 single point of the defect in the perfect supercell, with a search for lower electronic states, in our DFT code, 2 runs (576 atoms): 57 s each on one H100.", "HSE06 single point of the host alone in the perfect supercell, with a search for lower electronic states, in our DFT code (576 atoms): 47 s on one H100.", "dielectric-dependent r²SCAN hybrid single point of the defect in the perfect supercell, with a search for lower electronic states, in our DFT code (576 atoms): 70 s on one H100.", "dielectric-dependent r²SCAN hybrid single point of the host alone in the perfect supercell, with a search for lower electronic states, in our DFT code (576 atoms): 56 s on one H200."]}